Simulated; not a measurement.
{"material": "amorphous As₄₃Te₅₇", "family": "selector and phase-change alloys", "design": {"base": "Te", "second": "As", "second_percent": 43, "third": null, "third_percent": 0, "fourth": null, "fourth_percent": 0}, "nominal_atomic_percent": {"As": 43.0, "Te": 57.0}, "method": "One cell of this glass, which learned potentials quenched from the melt and DFT then relaxed. One cell's values scatter about the glass's. The melts were cooled under a load, which was chosen to bring six trial glasses near their measured densities. So fast a quench leaves more disorder than a real glass has, and the composition may really crystallise or unmix. VASP then calculated the cells in r²SCAN+rVV10 at one k-point, without spin. A cell counts as relaxed if no force is over 0.15 eV/Å. A learned potential proposes how the ions follow a strain or a field, and directions in which it slides are pinned. That can leave one cell's modulus a fifth too high. The moduli are Voigt's averages, an upper bound. Neighbours are counted within 0.4 Å of the sum of their covalent radii but not across four-membered rings, and their means are over the atoms. The mean bond length averages each kind of bond's median. The formation energy is from the elements' crystals and molecules, whose runs had their own cutoff and k-meshes, with no correction. The electrons' responses are plain r²SCAN's. The spectrum is of independent electrons on a finer mesh, with the empty bands raised by HSE06's shift. Tauc's line is fitted where α is 100,000 to 400,000 per cm. The index is at 1550 nm, from that spectrum alone. The index leaves out the defects' absorption, below the Tauc gap or under 0.25 eV in r²SCAN. A nearly gapless cell's index can be a fifth from the others'.", "check_against_measurements": {"summary": "Against measurements on chalcogenide films and glasses, this method's mean error, and its root-mean-square error in a change, were: density 3% low and 4% (32 cases, and 1 with no value); Young's modulus 14% low and 20% (32 cases); index 7% high and 11% (18 cases); dielectric constant κ 4% high and 24% (8 cases, and 2 with no value); Tauc gap 22% low and 29% (27 cases). Over amorphous materials of all sorts, they were 1% high and 2% for 50 bond lengths, and 1% high and 13% for 53 coordination numbers. Between like materials the Tauc gap did no better than predicting no change. There were too few cases to judge dielectric constant κ. No formation energy or thermal conductivity was compared.", "properties": {"density": {"bar": "met", "least_change_taken_as_resolved": "10%"}, "Young's modulus": {"bar": "missed, with an error in a change of 20%, against a bar of 13% and 44% for predicting no change", "least_change_taken_as_resolved": "22%"}, "refractive index": {"bar": "missed, with an error in a change of 11%, against a bar of 3.5% and 22% for predicting no change", "least_change_taken_as_resolved": "13%"}, "mean bond length": {"bar": "missed, with an error in a change of 2.7% among films, against a bar of 2% and 22% for predicting no change", "least_change_taken_as_resolved": "4%"}, "mean coordination number": {"bar": "missed, with an error in a change of 13% (15% among films), against a bar of 10% and 69% for predicting no change", "least_change_taken_as_resolved": "17%"}}, "failed": {"Tauc gap, between like materials": "an error in a change of 29%, against a bar of 9% and 24% for predicting no change"}}, "atoms_in_the_cell": {"As": 42, "Te": 56}, "density_g_per_cm3": 5.396, "youngs_modulus_gpa": 19.166, "mean_coordination": 2.469, "mean_bond_length_angstrom": 2.646, "formation_energy_ev_per_atom": 0.122, "bulk_modulus_gpa": 18.225, "shear_modulus_gpa": 7.234, "failures": [], "structure_from_the_learned_potential": {"cubic_cell_side_angstrom": 14.53, "positions_angstrom": {"As": [[10.257, 9.485, 7.304], [13.796, 13.294, 13.039], [2.2, 3.42, 6.278], [2.962, 1.102, 6.651], [11.39, 4.575, 11.47], [4.088, 1.223, 0.47], [13.904, 7.873, 1.681], [0.195, 13.3, 9.31], [9.202, 12.175, 0.58], [2.806, 5.952, 13.86], [11.237, 9.51, 3.341], [2.558, 13.807, 0.893], [7.978, 8.925, 9.903], [4.893, 1.36, 2.79], [11.138, 7.197, 7.662], [10.205, 14.461, 0.562], [4.077, 9.972, 6.443], [9.437, 3.018, 2.088], [3.516, 4.829, 1.42], [3.973, 10.164, 3.988], [2.42, 11.536, 12.429], [11.056, 1.548, 9.342], [5.166, 3.603, 9.139], [6.384, 1.538, 8.606], [5.88, 6.72, 12.195], [3.541, 11.694, 0.089], [3.924, 7.68, 3.831], [8.202, 1.401, 0.693], [6.523, 10.259, 6.744], [7.663, 5.032, 11.75], [2.179, 2.745, 0.95], [7.235, 0.423, 2.756], [12.983, 12.437, 10.853], [10.561, 14.32, 12.627], [6.295, 10.592, 9.195], [4.775, 14.501, 9.589], [0.018, 1.199, 4.323], [1.341, 3.281, 3.981], [12.757, 1.01, 12.989], [5.433, 1.401, 6.335], [14.034, 10.099, 0.618], [12.421, 2.453, 4.252]], "Te": [[13.982, 5.018, 4.591], [3.406, 6.982, 6.343], [1.425, 10.743, 3.719], [13.408, 1.717, 10.578], [7.242, 7.729, 6.701], [9.264, 1.647, 11.333], [2.511, 8.049, 10.253], [3.501, 12.37, 7.231], [9.479, 4.65, 0.048], [7.49, 5.011, 9.119], [9.23, 4.185, 5.718], [7.374, 3.994, 3.428], [9.373, 0.617, 6.324], [0.635, 7.979, 3.953], [3.121, 8.456, 0.209], [10.811, 6.404, 5.147], [9.442, 11.144, 4.442], [3.621, 13.625, 3.364], [7.526, 12.883, 9.441], [13.635, 5.961, 11.284], [14.266, 0.469, 1.642], [5.878, 4.041, 0.706], [5.012, 3.44, 11.78], [12.559, 10.425, 6.477], [8.648, 11.937, 12.59], [10.919, 4.148, 8.892], [10.001, 12.937, 8.111], [5.771, 8.427, 0.858], [1.287, 11.002, 8.697], [2.66, 1.557, 9.214], [6.683, 7.531, 3.96], [11.41, 6.243, 1.295], [7.304, 8.975, 12.52], [2.3, 5.402, 9.418], [13.637, 7.966, 7.56], [0.269, 5.818, 0.095], [13.983, 10.05, 11.283], [10.959, 0.083, 4.172], [5.06, 11.987, 12.461], [12.628, 11.515, 2.332], [13.24, 13.605, 7.094], [9.88, 8.581, 1.249], [12.178, 9.515, 13.367], [14.129, 5.114, 8.677], [4.523, 4.524, 5.682], [5.195, 7.157, 9.686], [1.667, 14.085, 12.349], [13.599, 1.834, 7.107], [12.524, 2.617, 1.543], [1.204, 3.196, 13.118], [7.176, 10.353, 3.077], [9.856, 6.689, 11.78], [5.238, 0.535, 12.107], [10.315, 10.15, 9.886], [5.971, 13.42, 5.84], [6.721, 12.791, 1.364]]}}, "structure_relaxed_by_dft": {"cubic_cell_side_angstrom": 14.686, "positions_angstrom": {"As": [[10.295, 9.554, 7.158], [14.005, 13.372, 13.353], [2.331, 3.38, 6.502], [3.055, 1.056, 6.885], [11.64, 4.797, 11.773], [4.225, 1.228, 0.385], [13.861, 7.978, 1.753], [0.264, 13.279, 9.584], [9.211, 12.275, 0.337], [2.7, 6.117, 14.328], [11.212, 9.708, 3.404], [2.677, 13.974, 0.478], [8.126, 9.111, 9.905], [5.032, 1.322, 2.735], [11.2, 7.299, 7.66], [10.218, 14.592, 0.476], [3.886, 9.905, 6.554], [9.456, 3.068, 2.026], [3.289, 4.909, 1.765], [3.812, 10.196, 4.097], [2.332, 11.491, 12.58], [11.203, 1.68, 9.696], [5.285, 3.507, 9.376], [6.611, 1.524, 8.677], [6.197, 6.912, 12.29], [3.749, 11.721, 14.603], [3.706, 7.686, 3.86], [8.219, 1.418, 0.606], [6.362, 10.121, 6.673], [7.988, 5.24, 11.716], [2.231, 2.714, 0.735], [7.308, 0.275, 2.589], [13.182, 12.494, 11.155], [10.606, 14.547, 12.701], [6.354, 10.668, 9.091], [5.029, 14.577, 9.665], [14.517, 1.319, 4.703], [1.391, 3.219, 4.239], [12.849, 0.886, 13.238], [5.512, 1.383, 6.473], [14.131, 10.188, 0.641], [12.499, 2.644, 4.185]], "Te": [[14.329, 5.12, 4.723], [3.303, 6.867, 6.335], [1.295, 10.851, 3.798], [13.59, 1.691, 10.879], [7.123, 7.62, 6.553], [9.576, 2.069, 11.737], [2.468, 7.833, 10.672], [3.379, 12.259, 7.519], [9.356, 4.818, 0.099], [7.565, 5.192, 9.104], [9.394, 4.204, 5.763], [7.533, 3.975, 3.602], [9.629, 0.773, 6.411], [0.561, 8.07, 3.976], [3.022, 8.621, 0.549], [10.934, 6.444, 5.156], [9.46, 11.499, 4.283], [3.866, 13.899, 3.822], [7.51, 12.997, 8.734], [14.017, 6.042, 11.48], [0.327, 0.917, 1.546], [5.656, 4.449, 0.948], [5.377, 3.218, 12.011], [12.618, 10.546, 6.472], [8.898, 12.152, 12.426], [11.088, 4.299, 9.262], [10.392, 13.277, 8.086], [5.743, 8.716, 0.766], [1.292, 10.936, 8.984], [2.91, 1.556, 9.456], [6.513, 7.657, 3.702], [11.408, 6.277, 1.321], [7.758, 9.307, 12.512], [2.337, 5.342, 9.423], [13.691, 8.115, 7.634], [0.105, 5.988, 0.138], [13.906, 9.971, 11.448], [11.017, 0.314, 4.1], [4.886, 11.679, 12.237], [12.623, 11.634, 2.238], [13.472, 13.682, 7.398], [9.758, 8.569, 1.481], [12.211, 9.605, 13.599], [14.263, 5.202, 8.802], [4.625, 4.491, 5.766], [5.226, 7.209, 9.88], [1.766, 14.23, 12.669], [14.023, 1.749, 7.285], [12.836, 2.674, 1.576], [1.315, 3.355, 13.119], [7.168, 10.483, 2.975], [10.077, 6.929, 11.946], [5.534, 0.354, 12.167], [10.401, 10.368, 9.692], [5.944, 13.493, 5.868], [6.729, 12.919, 1.042]]}}, "run_times": ["melt and quench on a learned NEP in LAMMPS, and an anneal on PET-MAD-S 1.6, 6 runs (98 to 102 atoms): 729 to 1,233 s each on 4 vCPUs (AMD EPYC, Intel Xeon).", "r²SCAN+rVV10 relaxation in VASP, 6 runs (98 to 102 atoms): 790 to 4,372 s each on 16 vCPUs (AMD EPYC, Intel Xeon).", "r²SCAN response to a field in VASP, with no result, 2 runs: 109 to 7,021 s each on 16 vCPUs (AMD EPYC).", "r²SCAN+rVV10 elastic constants in VASP, 6 runs (98 to 102 atoms): 872 to 1,574 s each on 16 vCPUs (AMD EPYC).", "HSE06 levels in VASP, 4 runs (98 to 102 atoms): 179 to 279 s each on 16 vCPUs (AMD EPYC, Intel Xeon).", "r²SCAN optical spectrum in VASP, 4 runs (98 to 102 atoms): 522 to 1,935 s each on 16 vCPUs (AMD EPYC, Intel Xeon).", "r²SCAN response to a field in VASP, 2 runs (98 to 102 atoms): 3,325 to 4,413 s each on 16 vCPUs (AMD EPYC).", "r²SCAN+rVV10 force constants in VASP, 2 runs (98 to 102 atoms): 863 to 988 s each on 16 vCPUs (AMD EPYC, Intel Xeon)."]}